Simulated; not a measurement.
{"formula": "Cs2GeSe4", "space_group": "C2/m", "property": "infrared spectrum", "method": {"name": "r²SCAN+rVV10, from the harmonic vibrations at Γ and the Born charges, with the response to a field in r²SCAN", "program": "dft", "known_error": "In our tests of r²SCAN on 200 measured infrared and Raman lines of 41 crystals, half of the frequencies were within 1.6% and nine in ten within 7%, soft ones worst, but no intensity was compared with a measurement."}, "notes": ["By symmetry, the optical modes are 13Ag + 8Bg, seen in Raman spectra alone; and 7Au + 11Bu, seen in infrared spectra alone.", "Only a few kinds of bond are examined in naming a mode's motion, so it may also stretch others.", "The lines are at their harmonic, transverse frequencies. Stability away from Γ wasn't calculated. Intensities are areas, averaged over directions and for a mole of the formula as it's written. A relative one has the largest as 100, and is null where symmetry forbids the line. Brackets give the direction of the field that is absorbed. Only the main shares of the kinetic energy are given.", "The remaining notes are on the crystal's structure and ground state.", "The gap in r²SCAN+rVV10 is typically 20 to 30% too narrow, by our tests."], "caution": "The crystal's structure or ground state is in some doubt; see the notes after the results.", "values": {"infrared_active_lines": 18, "strongest_line_cm-1": 330, "its_intensity_km_per_mol": 177, "total_intensity_km_per_mol": 555, "highest_polar_longitudinal_frequency_cm-1": 343, "lines": [{"frequency_cm-1": 27, "symmetry": "Bg", "relative_intensity": null, "raman_active": true, "kinetic_energy": "Se 61%, Cs 23%, Ge 16%", "motion": "turns Ge₂Se₈ groups"}, {"frequency_cm-1": 37, "symmetry": "Bg", "relative_intensity": null, "raman_active": true, "kinetic_energy": "Cs 62%, Se 38%"}, {"frequency_cm-1": 38, "symmetry": "Au (∥ b)", "relative_intensity": 0, "raman_active": false, "kinetic_energy": "Cs 61%, Se 38%"}, {"frequency_cm-1": 40, "symmetry": "Ag", "relative_intensity": null, "raman_active": true, "kinetic_energy": "Cs 48%, Se 38%"}, {"frequency_cm-1": 47, "symmetry": "Ag", "relative_intensity": null, "raman_active": true, "kinetic_energy": "Cs 76%, Se 24%"}, {"frequency_cm-1": 49, "symmetry": "Bg", "relative_intensity": null, "raman_active": true, "kinetic_energy": "Cs 57%, Se 41%"}, {"frequency_cm-1": 51, "symmetry": "Bu (⊥ b)", "relative_intensity": 0, "raman_active": false, "kinetic_energy": "Cs 85%"}, {"frequency_cm-1": 53, "symmetry": "Ag", "relative_intensity": null, "raman_active": true, "kinetic_energy": "Cs 95%"}, {"frequency_cm-1": 54, "symmetry": "Bu (⊥ b)", "relative_intensity": 3, "raman_active": false, "kinetic_energy": "Cs 72%, Se 24%"}, {"frequency_cm-1": 56, "symmetry": "Bg", "relative_intensity": null, "raman_active": true, "kinetic_energy": "Se 72%, Cs 25%", "motion": "turns Ge₂Se₈ groups"}, {"frequency_cm-1": 56, "symmetry": "Ag", "relative_intensity": null, "raman_active": true, "kinetic_energy": "Cs 82%, Se 16%"}, {"frequency_cm-1": 58, "symmetry": "Au (∥ b)", "relative_intensity": 19, "raman_active": false, "kinetic_energy": "Cs 59%, Se 32%"}, {"frequency_cm-1": 67, "symmetry": "Bu (⊥ b)", "relative_intensity": 13, "raman_active": false, "kinetic_energy": "Cs 76%, Se 21%"}, {"frequency_cm-1": 70, "symmetry": "Ag", "relative_intensity": null, "raman_active": true, "kinetic_energy": "Se 49%, Cs 41%"}, {"frequency_cm-1": 71, "symmetry": "Bg", "relative_intensity": null, "raman_active": true, "kinetic_energy": "Se 70%, Cs 25%", "motion": "bends Ge₂Se₈ groups"}, {"frequency_cm-1": 71, "symmetry": "Au (∥ b)", "relative_intensity": 0, "raman_active": false, "kinetic_energy": "Se 64%, Cs 35%", "motion": "bends Ge₂Se₈ groups"}, {"frequency_cm-1": 72, "symmetry": "Bu (⊥ b)", "relative_intensity": 9, "raman_active": false, "kinetic_energy": "Se 78%, Cs 19%", "motion": "bends Ge₂Se₈ groups"}, {"frequency_cm-1": 75, "symmetry": "Bu (⊥ b)", "relative_intensity": 16, "raman_active": false, "kinetic_energy": "Cs 56%, Se 32%"}, {"frequency_cm-1": 79, "symmetry": "Ag", "relative_intensity": null, "raman_active": true, "kinetic_energy": "Se 56%, Cs 34%", "motion": "bends Ge₂Se₈ groups"}, {"frequency_cm-1": 80, "symmetry": "Au (∥ b)", "relative_intensity": 3, "raman_active": false, "kinetic_energy": "Se 97%", "motion": "bends Ge₂Se₈ groups"}, {"frequency_cm-1": 93, "symmetry": "Ag", "relative_intensity": null, "raman_active": true, "kinetic_energy": "Se 73%, Cs 21%", "motion": "bends Ge₂Se₈ groups"}, {"frequency_cm-1": 98, "symmetry": "Bg", "relative_intensity": null, "raman_active": true, "kinetic_energy": "Se 95%", "motion": "bends Ge₂Se₈ groups"}, {"frequency_cm-1": 99, "symmetry": "Bu (⊥ b)", "relative_intensity": 21, "raman_active": false, "kinetic_energy": "Se 92%", "motion": "bends Ge₂Se₈ groups"}, {"frequency_cm-1": 103, "symmetry": "Bg", "relative_intensity": null, "raman_active": true, "kinetic_energy": "Se 85%", "motion": "bends Ge₂Se₈ groups"}, {"frequency_cm-1": 103, "symmetry": "Bu (⊥ b)", "relative_intensity": 3, "raman_active": false, "kinetic_energy": "Se 88%", "motion": "bends Ge₂Se₈ groups"}, {"frequency_cm-1": 114, "symmetry": "Au (∥ b)", "relative_intensity": 8, "raman_active": false, "kinetic_energy": "Se 87%", "motion": "bends Ge₂Se₈ groups"}, {"frequency_cm-1": 120, "symmetry": "Ag", "relative_intensity": null, "raman_active": true, "kinetic_energy": "Se 81%, Ge 16%", "motion": "bends Ge₂Se₈ groups"}, {"frequency_cm-1": 125, "symmetry": "Ag", "relative_intensity": null, "raman_active": true, "kinetic_energy": "Se 80%, Ge 18%", "motion": "bends Ge₂Se₈ groups"}, {"frequency_cm-1": 151, "symmetry": "Bu (⊥ b)", "relative_intensity": 3, "raman_active": false, "kinetic_energy": "Se 73%, Ge 26%", "motion": "bends Ge₂Se₈ groups"}, {"frequency_cm-1": 201, "symmetry": "Ag", "relative_intensity": null, "raman_active": true, "kinetic_energy": "Se 95%", "motion": "stretches Ge–Se symmetrically"}, {"frequency_cm-1": 206, "symmetry": "Bu (⊥ b)", "relative_intensity": 0, "raman_active": false, "kinetic_energy": "Se 98%", "motion": "stretches Ge–Se symmetrically"}, {"frequency_cm-1": 236, "symmetry": "Bg", "relative_intensity": null, "raman_active": true, "kinetic_energy": "Ge 61%, Se 39%", "motion": "stretches Ge–Se antisymmetrically"}, {"frequency_cm-1": 251, "symmetry": "Au (∥ b)", "relative_intensity": 37, "raman_active": false, "kinetic_energy": "Ge 66%, Se 34%", "motion": "stretches Ge–Se antisymmetrically"}, {"frequency_cm-1": 258, "symmetry": "Au (∥ b)", "relative_intensity": 3, "raman_active": false, "kinetic_energy": "Se 100%", "motion": "stretches Se–Se"}, {"frequency_cm-1": 261, "symmetry": "Ag", "relative_intensity": null, "raman_active": true, "kinetic_energy": "Se 87%", "motion": "stretches Se–Se"}, {"frequency_cm-1": 264, "symmetry": "Bu (⊥ b)", "relative_intensity": 73, "raman_active": false, "kinetic_energy": "Ge 50%, Se 50%", "motion": "stretches Ge–Se symmetrically"}, {"frequency_cm-1": 275, "symmetry": "Ag", "relative_intensity": null, "raman_active": true, "kinetic_energy": "Se 61%, Ge 39%", "motion": "stretches Ge–Se symmetrically"}, {"frequency_cm-1": 330, "symmetry": "Bu (⊥ b)", "relative_intensity": 100, "raman_active": false, "kinetic_energy": "Ge 66%, Se 34%", "motion": "stretches Ge–Se antisymmetrically"}, {"frequency_cm-1": 330, "symmetry": "Ag", "relative_intensity": null, "raman_active": true, "kinetic_energy": "Ge 66%, Se 34%", "motion": "stretches Ge–Se antisymmetrically"}]}, "structure": {"cell": {"a": 15.293, "b": 7.615, "c": 10.082, "beta": 121.8}, "sites": [["Cs", "4i", 0.0897, 0, 0.3555], ["Cs", "4i", 0.3407, 0, 0.2157], ["Ge", "4i", 0.3415, 0, 0.7966], ["Se", "4i", 0.182, 0, 0.7689], ["Se", "4i", 0.3736, 0, 0.5995], ["Se", "8j", 0.0863, 0.2489, 0.0319]], "relaxed_in": "r²SCAN+rVV10", "starting_structure": "a calculated one from the Materials Project"}, "ground_state": {"method": "r²SCAN+rVV10", "program": "dft", "energy_above_hull_meV_per_atom": 0, "magnetic_order": "none"}, "notes_on_the_results": {"notes": ["The Born charges, as means over directions and each element's atoms, are 1.33 for Cs, 2.13 for Ge and −1.20 for Se. A line's dipole needn't follow from the mean Born charges, since their principal values run from 1.03 to 1.65 for Cs, from 1.72 to 2.56 for Ge and from −2.64 to −0.32 for Se.", "The remaining notes are on the crystal's structure and ground state.", "Learned potentials relaxed some other structures of this formula and put them higher, and DFT didn't calculate them, so one may still be lower."]}, "run_times": {"this_property": ["r²SCAN+rVV10 finite-difference Γ-point phonons with their ground state (14 atoms, 36 k-points): 2.7 min on 16 vCPUs (Intel Xeon).", "r²SCAN DFPT permittivity and Born charges with their ground state (14 atoms, 36 k-points, further k-points of its own for the field's response): 75 s on 16 vCPUs (AMD EPYC).", "Together these used 63 vCPU-minutes."]}}